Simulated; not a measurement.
{"layers_of": "CH3C", "formula": "C2H3", "series": "Only the coverage changes.", "face": "tetragonal MoSi₂(112)", "about": "Part of a network of reactions for the thermal atomic layer deposition of MoSi2 on itself. The slab was cut from the crystal at rev-vdW-DF2's lattice (a = 3.215, c = 7.867 Å), and is 8.3 Å thick, with its lowest 57% of atoms held and Si outermost. In rev-vdW-DF2 it had the lowest surface energy of 19 endings of 9 low-index faces that aren't polar, each in its smallest cell, at chemical potentials midway between those of the film's equilibria with its two neighbouring solids. In rev-vdW-DF2's tests of this slab with Cl, CO and an adatom, a finer k-mesh than the energies' moved an energy of adsorption by up to 0.02 eV (1.8%), a wider cell (where the site was the same) by 0.03 eV (2.3%), and more held layers by 0.09 eV (7.4%), where the percentages are of those energies' mean size. Its outer atoms shift off their symmetric places, in patterns that lie within 0.02 eV a cell of one another. The film is taken to be this form of the crystal, though it may grow in another, or be amorphous.", "method": "Plane-wave PAW DFT in our DFT code. rev-vdW-DF2 made the structures and vibrations, from starts that learned potentials proposed, and r²SCAN+rVV10, optB88-vdW and RPBE are single points on those structures. optB88-vdW is close kin to rev-vdW-DF2, so their agreement shows little. RPBE has no dispersion, so it binds large fragments too weakly, to the slab and to each other. A star marks what is adsorbed. Energies are electronic, with no zero-point energy unless they say so. PET-MAD ran with D3 dispersion. The slab is Mo24Si60, with its lowest 48 atoms held, in a cell of 1.24 nm² by 25 Å, with a dipole correction. Its k-mesh is 2×2 shifted for structures and 3×3 for energies, which are extrapolated from a Gaussian smearing of 0.2 eV. Each energy had a search for lower electronic states. rev-vdW-DF2's also tested for a magnet, and the other methods have spin only where it found one. Each layer is the lowest that was found with every copy whole and touching the slab, and with no atom of the slab over about 1.8 Å from its site. It has to repeat with the cell, so an order that doesn't fit is missed. Copies may not come within bonding distance, of about 1.25 single bonds, except by metal, Si or B atoms, or as bare P. Nothing here tests a layer against breaking up, or against a compound of the film.", "known_errors": ["Against 9 binding energies of H, O and small molecules on Ru, Rh and Ir, derived from measurements, the mean absolute error was 0.33 eV (29% of the mean size) in rev-vdW-DF2, 0.49 (43%) in r²SCAN+rVV10, 0.33 (29%) in optB88-vdW and 0.29 (25%) in RPBE. In rev-vdW-DF2, all of them were too strong. RPBE's error is mostly that of NH₃ and two alkanes, which it binds too weakly or not at all. In rev-vdW-DF2, 7 differences between them of over 0.2 eV (0.61 on average) were 25% off, and 100% had the right sign. So rev-vdW-DF2 missed our pass mark (0.2 eV and 25%, with differences under 50% off and 85% right in sign). Trends between faces are barely tested. No measured case had a halogen, a precursor or a large ligand, or was on Mo or a compound.", "Against the 7 densest layers seen in vacuum on Ru and Rh, the mean absolute error was 0.10 of a layer (17% of the mean size) in rev-vdW-DF2, 0.14 (23%) in r²SCAN+rVV10, 0.10 (17%) in optB88-vdW and 0.08 (14%) in RPBE. Ours end where one more molecule binds by under 30 kT, partly at assumed temperatures, and Cl's and Br's were 56% and 31% too dense in rev-vdW-DF2, though slow sticking may limit the measured ones. Against 2 measured falls of binding with coverage on Ru, the mean absolute error was 0.18 eV (41% of the mean size) in rev-vdW-DF2, 0.15 (34%) in r²SCAN+rVV10, 0.18 (40%) in optB88-vdW and 0.07 (16%) in RPBE. So rev-vdW-DF2 met our pass mark (20% in the layers, and 0.2 eV and 50% in the falls). No measured case was of a large ligand, or on Mo or a compound.", "For 42 random fragments and faces, a search twice as long from another seed differed by 0.010 eV a copy on average over 216 counts (4% of their mean change with coverage), and 0.24 at worst, where no atom of the slab had moved by over 0.8 Å. Where one had, it was 0.037 eV a copy on average over 69 counts (11% of their mean change with coverage), and 0.23 at worst.", "In 54 random cases with no spin in the narrower cells, VASP's r²SCAN+rVV10 gave the changes in a copy's mean energy with coverage within 0.011 eV of this program's on average (2.4% of their mean size), and 0.05 eV at worst."], "search": "At each count the learned potential PET-MAD began 64 to 96 relaxations, of ordered and random arrangements and of changes to the lowest. Another learned potential also ranked the lowest, with short anneals. DFT relaxed up to 4 of each count, and a lower one may exist.", "reaction": "2 CH4(g) → CH3C* + 2.5 H2(g)", "how_to_read": "A further copy's energy is the mean for those added since the row before. Structures have z from the clean slab's highest atom, and leave out H. Distances between copies leave out H. Only the last listed copy vibrates, with everything else still, and it needn't be a typical one.", "clean_face_in_rev-vdW-DF2": {"sides_Å": [[12.86, 0.0], [-3.22, 9.64]], "repeats_of_its_smallest_cell": 6, "work_function_eV": 4.58, "highest_atoms_Å": "Si 4.80 4.79 -1.60; Si 8.02 1.57 -1.60; Si 11.23 4.79 -1.60; Si 1.59 1.57 -1.60; Si 1.59 8.00 -1.60; Si 8.01 8.00 -1.60; Mo 7.24 4.02 -1.16; Mo 10.45 0.81 -1.16; Mo 0.81 4.02 -1.16; Mo 4.02 0.81 -1.16; Mo 4.02 7.24 -1.16; Mo -2.41 7.24 -1.16; Si 6.43 6.37 -0.47; Si 9.65 3.15 -0.47; Si 0.00 6.37 -0.47; Si 3.22 3.15 -0.47; Si 3.21 9.58 -0.47; Si 9.64 9.58 -0.47; Si 5.81 2.31 0.00; Si 5.81 8.74 0.00; Si -0.62 2.31 0.00; Si -0.62 8.74 0.00; Si 2.60 5.52 0.00; Si 9.03 5.52 0.00"}, "layers": [{"copies": 1, "per_nm²": 0.8, "each_further_copy_eV": {"rev-vdW-DF2": 1.38, "r²SCAN+rVV10": 1.54, "optB88-vdW": 1.35, "RPBE": 2.04, "range": "0.69 eV, 44% of their mean size (0.19 eV without RPBE)", "signs": "agree"}, "in_rev-vdW-DF2": {"copies_by_their_bonds": {"C to 1 Mo and 2 Si": 1}, "bonds_to_the_slab_Å": {"C–Mo": "2.33", "C–Si": "1.83 to 1.86"}, "mean_bader_charge_e": -1.59, "work_function_eV": 4.39, "largest_move_of_a_slab_atom_Å": 0.53, "the_last_copy's_wavenumbers_cm-1": "142 170 221 343 401 651 992 1035 1071 1349 1426 1428 2907 2962 2977", "structure_Å": "C -2.35 2.28 0.66; C -2.80 1.98 2.08"}}, {"copies": 3, "per_nm²": 2.4, "each_further_copy_eV": {"rev-vdW-DF2": 1.31, "r²SCAN+rVV10": 1.48, "optB88-vdW": 1.28, "RPBE": 2.01, "range": "0.73 eV, 48% of their mean size (0.20 eV without RPBE)", "signs": "agree"}, "mean_of_all_copies_eV": {"rev-vdW-DF2": 1.33, "r²SCAN+rVV10": 1.5, "optB88-vdW": 1.3, "RPBE": 2.02}, "in_rev-vdW-DF2": {"copies_by_their_bonds": {"C to 1 Mo and 2 Si": 3}, "bonds_to_the_slab_Å": {"C–Mo": "2.34", "C–Si": "1.83 to 1.85"}, "to_the_nearest_other_copy_Å": "4.22", "mean_bader_charge_e": -1.62, "work_function_eV": 4.12, "largest_move_of_a_slab_atom_Å": 0.5, "the_last_copy's_wavenumbers_cm-1": "147 166 214 345 408 649 997 1034 1084 1348 1424 1430 2901 2955 2970", "structure_Å": "C 10.47 2.23 0.68; C 10.00 1.91 2.09; C 0.83 5.45 0.68; C 0.35 5.13 2.09; C 4.04 8.66 0.68; C 3.56 8.34 2.09"}}, {"copies": 5, "per_nm²": 4.0, "each_further_copy_eV": {"rev-vdW-DF2": 1.91, "r²SCAN+rVV10": 2.15, "optB88-vdW": 1.86, "RPBE": 2.64, "range": "0.78 eV, 36% of their mean size (0.29 eV without RPBE)", "signs": "agree"}, "mean_of_all_copies_eV": {"rev-vdW-DF2": 1.56, "r²SCAN+rVV10": 1.76, "optB88-vdW": 1.53, "RPBE": 2.27}, "in_rev-vdW-DF2": {"copies_by_their_bonds": {"C to 1 Mo and 2 Si": 5}, "bonds_to_the_slab_Å": {"C–Mo": "2.32 to 2.36", "C–Si": "1.81 to 1.84"}, "to_the_nearest_other_copy_Å": "4.17 to 4.66", "mean_bader_charge_e": -1.65, "work_function_eV": 3.98, "largest_move_of_a_slab_atom_Å": 0.43, "the_last_copy's_wavenumbers_cm-1": "144 162 211 332 418 652 991 1031 1090 1344 1423 1425 2890 2941 2958", "structure_Å": "C 10.44 2.28 0.69; C 9.99 1.98 2.11; C 2.19 4.08 0.69; C 1.87 3.63 2.11; C 5.44 7.19 0.68; C 5.12 6.70 2.08; C 10.49 8.61 0.68; C 10.02 8.27 2.08; C 5.47 0.82 0.69; C 5.20 0.36 2.11"}}, {"copies": 6, "per_nm²": 4.8, "mean_of_all_copies_eV": {"rev-vdW-DF2": 1.54, "r²SCAN+rVV10": 1.73, "optB88-vdW": 1.49, "RPBE": 2.24}, "in_rev-vdW-DF2": {"copies_by_their_bonds": {"C to 1 Mo and 2 Si": 5, "C to 3 Si": 1}, "bonds_to_the_slab_Å": {"C–Mo": "2.31 to 2.51", "C–Si": "1.81 to 1.94"}, "to_the_nearest_other_copy_Å": "3.09 to 4.19", "mean_bader_charge_e": -1.69, "work_function_eV": 3.86, "largest_move_of_a_slab_atom_Å": 1.37, "the_last_copy_is_bonded": "C to 1 Mo and 2 Si", "the_last_copy's_wavenumbers_cm-1": "142 186 230 345 401 662 995 1033 1083 1343 1422 1427 2893 2950 2968", "structure_Å": "C 3.71 3.74 0.97; C 4.06 4.22 2.38; C 11.94 0.82 0.69; C 11.72 0.33 2.11; C -0.84 7.18 0.72; C -1.16 6.72 2.12; C 8.56 4.07 0.70; C 8.19 3.59 2.09; C 2.77 0.80 1.08; C 3.56 0.63 2.37; C 4.05 8.65 0.70; C 3.64 8.25 2.10"}}, {"copies": 7, "per_nm²": 5.6, "mean_of_all_copies_eV": {"rev-vdW-DF2": 1.62, "r²SCAN+rVV10": 1.8, "optB88-vdW": 1.57, "RPBE": 2.36}, "in_rev-vdW-DF2": {"copies_by_their_bonds": {"C to 1 Mo and 2 Si": 6, "C to 3 Si": 1}, "bonds_to_the_slab_Å": {"C–Mo": "2.33 to 2.51", "C–Si": "1.81 to 1.93"}, "to_the_nearest_other_copy_Å": "2.98 to 4.00", "mean_bader_charge_e": -1.7, "work_function_eV": 3.9, "largest_move_of_a_slab_atom_Å": 1.3, "the_last_copy_is_bonded": "C to 1 Mo and 2 Si", "the_last_copy's_wavenumbers_cm-1": "149 184 235 341 404 661 998 1034 1085 1344 1423 1429 2896 2948 2964", "structure_Å": "C 3.80 3.78 0.96; C 4.33 4.15 2.36; C 1.24 5.28 0.77; C 0.87 4.80 2.17; C 11.89 0.82 0.72; C 11.66 0.32 2.13; C -1.08 7.27 0.70; C -1.54 6.99 2.12; C 8.60 4.10 0.69; C 8.28 3.62 2.10; C 2.79 0.82 1.08; C 3.56 0.58 2.37; C 4.05 8.62 0.71; C 3.63 8.23 2.11"}}, {"copies": 8, "per_nm²": 6.5, "mean_of_all_copies_eV": {"rev-vdW-DF2": 1.71, "r²SCAN+rVV10": 1.89, "optB88-vdW": 1.65, "RPBE": 2.46}, "in_rev-vdW-DF2": {"copies_by_their_bonds": {"C to 1 Mo and 2 Si": 6, "C to 3 Si": 2}, "bonds_to_the_slab_Å": {"C–Mo": "2.34 to 2.50", "C–Si": "1.81 to 2.02"}, "to_the_nearest_other_copy_Å": "2.98 to 3.49", "mean_bader_charge_e": -1.72, "work_function_eV": 3.93, "largest_move_of_a_slab_atom_Å": 1.33, "the_last_copy_is_bonded": "C to 3 Si", "the_last_copy's_wavenumbers_cm-1": "169 188 220 320 501 523 987 1019 1028 1361 1434 1442 2913 2961 2980", "structure_Å": "C 3.77 3.74 0.97; C 4.23 4.07 2.40; C 1.22 5.26 0.77; C 0.83 4.77 2.16; C 11.91 0.85 0.72; C 11.78 0.50 2.18; C -1.11 7.24 0.70; C -1.55 6.97 2.13; C 8.57 4.26 0.69; C 8.25 3.68 2.06; C 2.78 0.78 1.07; C 3.53 0.54 2.37; C 4.17 8.57 0.71; C 3.64 8.16 2.08; C 6.98 7.02 1.02; C 7.03 7.03 2.56"}}, {"copies": 9, "per_nm²": 7.3, "mean_of_all_copies_eV": {"rev-vdW-DF2": 1.79, "r²SCAN+rVV10": 1.98, "optB88-vdW": 1.73, "RPBE": 2.58}, "in_rev-vdW-DF2": {"copies_by_their_bonds": {"C to 1 Mo and 2 Si": 6, "C to 3 Si": 2, "C to 1 Mo and 3 Si": 1}, "bonds_to_the_slab_Å": {"C–Mo": "2.30 to 2.52", "C–Si": "1.81 to 2.11"}, "to_the_nearest_other_copy_Å": "3.00 to 3.22", "mean_bader_charge_e": -1.7, "work_function_eV": 3.91, "largest_move_of_a_slab_atom_Å": 1.32, "the_last_copy_is_bonded": "C to 1 Mo and 2 Si", "the_last_copy's_wavenumbers_cm-1": "172 231 293 343 401 705 989 1033 1092 1344 1417 1429 2883 2924 3033", "structure_Å": "C 6.86 0.48 1.07; C 6.90 0.51 2.61; C 0.59 0.47 1.00; C 0.77 0.73 2.52; C 8.57 4.04 0.68; C 8.13 3.91 2.13; C 0.65 5.42 0.64; C 0.18 4.92 2.00; C 5.33 7.42 0.69; C 5.05 6.83 2.06; C 9.20 7.21 1.06; C 9.90 6.97 2.38; C 4.26 2.35 0.70; C 3.76 2.41 2.14; C 0.50 8.60 0.58; C 0.72 8.41 2.10; C -1.95 2.05 0.78; C -2.36 1.66 2.19"}}, {"copies": 10, "per_nm²": 8.1, "mean_of_all_copies_eV": {"rev-vdW-DF2": 1.96, "r²SCAN+rVV10": 2.16, "optB88-vdW": 1.91, "RPBE": 2.79}, "in_rev-vdW-DF2": {"copies_by_their_bonds": {"C to 1 Mo and 2 Si": 6, "C to 3 Si": 3, "C to 1 Mo and 3 Si": 1}, "bonds_to_the_slab_Å": {"C–Mo": "2.27 to 2.62", "C–Si": "1.80 to 2.31"}, "to_the_nearest_other_copy_Å": "2.84 to 3.25", "mean_bader_charge_e": -1.72, "work_function_eV": 3.85, "largest_move_of_a_slab_atom_Å": 1.41, "the_last_copy_is_bonded": "C to 1 Mo and 2 Si", "the_last_copy's_wavenumbers_cm-1": "184 262 298 322 411 685 989 1026 1030 1346 1433 1461 2919 2966 3026", "structure_Å": "C 7.17 1.15 0.42; C 7.76 0.71 1.73; C 0.67 0.60 1.03; C 0.82 0.70 2.57; C 8.49 4.27 0.72; C 8.00 4.05 2.15; C 0.67 5.44 0.66; C 0.30 4.90 2.04; C 6.83 6.86 0.98; C 6.94 7.32 2.45; C 9.63 7.33 0.98; C 10.41 7.07 2.24; C 4.14 2.30 0.69; C 3.82 2.31 2.17; C 0.44 8.59 0.37; C 1.16 8.55 1.69; C 3.91 5.87 1.10; C 3.72 6.41 2.52; C -1.97 2.18 0.79; C -2.15 1.97 2.30"}}, {"copies": 11, "per_nm²": 8.9, "mean_of_all_copies_eV": {"rev-vdW-DF2": 2.06, "r²SCAN+rVV10": 2.24, "optB88-vdW": 2.01, "RPBE": 2.92}, "in_rev-vdW-DF2": {"copies_by_their_bonds": {"C to 1 Mo and 2 Si": 6, "C to 2 Si": 2, "C to 1 Mo and 3 Si": 2, "C to 3 Si": 1}, "bonds_to_the_slab_Å": {"C–Mo": "2.34 to 2.52", "C–Si": "1.80 to 2.08"}, "to_the_nearest_other_copy_Å": "3.02 to 3.16", "mean_bader_charge_e": -1.67, "work_function_eV": 3.83, "largest_move_of_a_slab_atom_Å": 1.27, "the_last_copy_is_bonded": "C to 1 Mo and 2 Si", "the_last_copy's_wavenumbers_cm-1": "203 230 358 374 490 659 996 1037 1087 1357 1435 1454 2924 2971 3108", "structure_Å": "C 6.41 8.58 0.84; C 7.09 8.61 2.19; C 10.22 5.27 0.23; C 10.77 5.19 1.63; C 6.84 0.70 1.05; C 7.12 1.03 2.52; C 0.73 1.95 0.21; C 1.25 1.88 1.62; C 6.98 5.47 0.66; C 7.03 4.91 2.08; C 1.02 5.52 0.71; C 0.89 5.34 2.22; C -2.43 8.62 0.71; C -2.63 8.22 2.17; C 4.08 6.49 1.19; C 3.70 7.16 2.50; C 4.32 2.48 0.72; C 4.13 2.78 2.21; C 0.80 8.92 1.18; C 0.63 9.26 2.65; C 10.32 2.26 0.70; C 10.20 2.07 2.21"}}, {"copies": 12, "per_nm²": 9.7, "mean_of_all_copies_eV": {"rev-vdW-DF2": 2.28, "r²SCAN+rVV10": 2.43, "optB88-vdW": 2.29, "RPBE": 3.22}, "in_rev-vdW-DF2": {"copies_by_their_bonds": {"C to 1 Mo and 3 Si": 6, "C to 1 Mo and 2 Si": 6}, "bonds_to_the_slab_Å": {"C–Mo": "2.40 to 2.41", "C–Si": "1.79 to 2.06"}, "to_the_nearest_other_copy_Å": "2.89", "mean_bader_charge_e": -1.74, "work_function_eV": 3.33, "largest_move_of_a_slab_atom_Å": 0.45, "the_last_copy_is_bonded": "C to 1 Mo and 2 Si", "the_last_copy's_wavenumbers_cm-1": "170 270 354 364 498 674 989 1033 1076 1361 1433 1454 2941 2988 3005", "structure_Å": "C 7.19 8.43 0.20; C 7.66 8.32 1.63; C 7.20 2.00 0.20; C 7.67 1.90 1.63; C 3.98 5.22 0.20; C 4.45 5.11 1.63; C 0.76 8.43 0.20; C 1.24 8.32 1.63; C 0.77 2.00 0.20; C 1.24 1.90 1.63; C 10.41 5.22 0.20; C 10.88 5.11 1.63; C 0.76 5.48 0.71; C 0.85 5.20 2.22; C -2.46 8.69 0.71; C -2.37 8.41 2.22; C 10.40 2.27 0.71; C 10.49 1.99 2.22; C 7.18 5.48 0.71; C 7.28 5.20 2.22; C 3.97 8.69 0.71; C 4.06 8.41 2.22; C 3.97 2.27 0.71; C 4.07 1.99 2.22"}}], "denser_layers": "The search stopped once further copies bound over 3.5 eV more weakly than a lone one on PET-MAD. The last rows may lie past any real saturation.", "whether_the_methods_agree_on_further_copies": {"margin_eV": 0.05, "on_each_member's_sign": {"agree": 3, "disagree": 0}, "on_each_pair's_order": {"agree": 2, "disagree": 0, "too_close_to_tell": 1}}, "doubts": ["Some of these results are doubtful; see the notes after them."], "notes_on_the_results": {"doubts": ["With 6, 7, 8, 9, 10, 11 in the cell, atoms of the slab move by up to 1.4 Å, which the listed structures don't show. So those energies include a lifting of atoms or a rebuilding of the face, which wasn't searched for itself. They can lie several eV a cell above the lowest, so no further copy's energy is listed between such a row and the next."]}, "run_times": ["a search for a fragment's layers with the learned potential PET-MAD (144 atoms): 3,753 s on 16 vCPUs (AMD EPYC).", "anneals by molecular dynamics, and relaxations with a learned potential, and not DFT, 10 runs (89 to 144 atoms): 37 to 133 s each on one shared H100.", "relaxations with a learned potential, and not DFT, 10 runs (89 to 144 atoms): 1 to 2 s each on one shared H100.", "rev-vdW-DF2 relaxation of a slab in our DFT code, 32 runs (84 to 144 atoms): 23 to 226 s each on 16 vCPUs (AMD EPYC, Intel Xeon).", "rev-vdW-DF2 single point on a slab in our DFT code, with a search for lower electronic states, 12 runs (84 to 144 atoms): 16 to 364 s each on 16 vCPUs (AMD EPYC).", "r²SCAN+rVV10 single point on a slab in our DFT code, with a search for lower electronic states, 11 runs (84 to 144 atoms): 92 to 210 s each on 16 vCPUs (AMD EPYC).", "optB88-vdW single point on a slab in our DFT code, with a search for lower electronic states, 11 runs (84 to 144 atoms): 29 to 68 s each on 16 vCPUs (AMD EPYC).", "RPBE single point on a slab in our DFT code, with a search for lower electronic states, 11 runs (84 to 144 atoms): 32 to 56 s each on 16 vCPUs (AMD EPYC, Intel Xeon).", "rev-vdW-DF2 force constants of an adsorbate by finite differences in our DFT code, 10 runs (89 to 144 atoms): 355 to 554 s each on 16 vCPUs (AMD EPYC)."]}